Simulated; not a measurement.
{"material": "amorphous SiO₂/largely crystalline HfO₂ with an oxide layer of 50% Sm and 50% Te", "family": "dipole layers between amorphous silica and largely crystalline hafnia", "design": {"dopant": "Sm", "codopant": "Te", "share": 50}, "added_cations_1e14_per_cm2": {"Sm": 3.63, "Te": 3.63}, "method": "Learned potentials made this structure. NEP89 quenched the two films, and PET-MAD relaxed them, and then, with every mass set to 25 u, melted the middle of the stack at 5000 K, held it at 3200 K for 4.5 ps, cooled it to 1400 K in 9 ps and then to 100 K, and relaxed it. r²SCAN in our DFT code at 500 eV (PAW, Γ point, dipole correction) then relaxed it for up to 12 steps, towards 0.12 eV/Å. Atoms tagged 0 stayed where the potentials put them, and those tagged 2 moved as one body. The undoped stacks' and crystalline oxides' values were calculated beforehand in our DFT code, with the same PAW files. A threshold shift is the vacuum step of a blank, which is the same stack with a layer of HfO₂, less this stack's. The learned potential is poor for open 4f shells, so it melted Y in place of Sm, and only the DFT relaxation tells the two apart. There Sm is trivalent, with its 4f electrons held in the core, so their levels are left out of the gap.", "check_against_measurements": "This method missed its check: for six elements, differences between mean shifts were 0.32 V off, where 0.25 was allowed and predicting no change gives 0.44. That supports a large change's direction, and not its size. The other quantities are unchecked. No measured shift was compared for Sm. No measured shift was compared for Te.", "limits": "There is no silicon channel, gate metal or fixed charge, and the layer was put at the interface by hand. The potentials have no explicit long-range electrostatics. PET-MAD's energies favour large dipoles more than r²SCAN's do, so it probably exaggerates differences between layers. The slab's free faces can set its gap. The melt's height is fixed by an assumed volume for each oxide, which the added thickness mostly repeats.", "note": "This is one small glass. Its step scatters from glass to glass by 0.6 to 1.2 V, depending on the layer, so only the mean of many is a prediction. A state's shares are as our DFT code divides it among the atoms, and another division would give other shares.", "caution": "Some of these results are doubtful; see the notes after them.", "zero_of_the_shifts": "The blank only adds HfO₂ to HfO₂, which should shift nothing, yet its vacuum step lies 0.26 ± 0.05 V from that of the stack with no layer, for an unknown cause. So the zero of these shifts is unsure by about that much, and those from the blank were mostly more negative than the measured ones.", "threshold_shift_of_all_cells_V": {"mean": -0.492, "standard_error": 0.078, "cells": 128, "mean_from_the_stack_with_no_layer": -0.228}, "r2SCAN": {"vacuum_step_hafnia_less_silica_eV": -1.444, "slab_gap_eV": 2.951, "highest_filled_state_shares": {"O": 0.94, "Si": 0.0, "Hf": 0.06, "Te": 0.0, "Sm": 0.0}, "lowest_empty_state_shares": {"O": 0.43, "Si": 0.0, "Hf": 0.01, "Te": 0.55, "Sm": 0.01}, "threshold_shift_V": 0.418, "largest_force_left_eV_per_angstrom": 0.064, "dopants": {"Sm": {"effective_coordination_number": 5.47, "oxygen_bond_angstrom": 2.318, "share_of_its_oxygens_on_Si": 0.26, "share_of_its_oxygens_on_Hf": 0.63}, "Te": {"effective_coordination_number": 2.93, "oxygen_bond_angstrom": 1.885, "share_of_its_oxygens_on_Si": 0.1, "share_of_its_oxygens_on_Hf": 0.4}}, "Si_O_Si_bridges": 45, "oxygens_on_one_Si": 6, "O_O_bonds": 0}, "structure_from_the_learned_potentials": {"cell_angstrom": [10.5, 10.5, 30.0], "elements": "O Si O Si O O O O O O Si O Si O O O O Si O Si O O O Si O O Si O O O O Si Si Si O O Si O Si O O O O O O O Si Si Si O Si O Si Si O Si O O O O Si O Si Si O O O O O O Si O O Hf O O O O O O O Hf O O Hf O O Hf Hf Hf Hf O O O O O Hf O O O O O Hf O Hf Hf Hf O Hf O Hf Hf O O O Hf O Hf Hf O O O O Hf O O O O O O Hf O O Hf O O Hf O O Hf Hf O O O O Te Sm O Sm O O Te O O O O Sm O O O O O O Te Sm Te", "tags": "1000110001011011010110111001100111110001110011100010011110000100000001001121121222111222111222112121122121211221121121122122122221122211211222111111111111111111111111", "positions_angstrom": [[0.6, 5.284, 12.926], [8.499, 0.38, 6.569], [6.005, 5.307, 8.161], [9.253, 5.872, 7.104], [7.264, 1.903, 12.192], [6.84, 3.744, 10.219], [2.183, 1.842, 8.349], [8.112, 10.235, 8.012], [0.698, 2.908, 6.429], [6.141, 8.988, 9.356], [9.8, 2.844, 7.276], [1.631, 3.392, 10.267], [1.05, 2.047, 9.483], [5.594, 0.103, 7.542], [3.438, 3.746, 12.233], [9.038, 0.148, 11.468], [1.512, 9.627, 8.018], [6.422, 8.356, 10.805], [10.091, 1.973, 8.613], [9.245, 7.368, 9.913], [4.255, 3.991, 9.712], [7.318, 10.379, 5.557], [6.874, 0.92, 9.922], [3.03, 4.204, 10.771], [6.642, 9.653, 11.828], [7.854, 5.862, 6.271], [1.434, 7.113, 6.254], [10.288, 2.37, 15.836], [2.894, 8.347, 9.956], [1.994, 0.681, 5.989], [9.397, 4.352, 7.642], [1.915, 8.81, 13.242], [10.465, 10.026, 11.008], [1.167, 6.032, 14.249], [8.786, 6.422, 13.182], [3.077, 8.014, 12.468], [5.011, 2.874, 6.354], [5.503, 6.865, 6.053], [4.252, 7.87, 6.061], [7.802, 7.539, 10.649], [1.168, 7.696, 14.164], [0.878, 0.75, 10.451], [9.069, 6.907, 8.367], [4.816, 9.271, 5.345], [9.98, 6.181, 10.733], [2.894, 5.869, 10.805], [7.284, 3.505, 11.78], [2.5, 8.381, 8.41], [2.096, 2.129, 6.745], [8.59, 2.023, 6.546], [3.519, 7.332, 11.063], [5.71, 4.23, 5.773], [5.738, 3.947, 9.037], [9.648, 5.53, 12.181], [8.817, 4.093, 12.008], [7.466, 0.52, 11.388], [2.546, 10.003, 14.186], [1.685, 7.072, 7.874], [0.053, 6.23, 6.136], [9.991, 10.393, 6.263], [1.025, 9.971, 6.488], [6.366, 4.208, 12.9], [6.66, 10.376, 8.724], [6.28, 5.552, 6.56], [3.852, 8.416, 7.528], [5.303, 1.534, 5.472], [3.381, 3.003, 6.32], [5.571, 2.79, 7.898], [1.128, 8.597, 5.66], [0.781, 9.465, 12.297], [5.718, 0.02, 5.919], [2.946, 6.941, 5.569], [1.005, 2.546, 20.844], [9.865, 6.553, 17.19], [6.396, 9.178, 22.835], [4.579, 7.774, 20.234], [1.302, 7.798, 20.296], [6.394, 3.932, 22.836], [9.164, 8.305, 16.205], [8.147, 3.606, 24.647], [8.146, 8.857, 24.648], [4.644, 5.046, 23.13], [6.296, 5.319, 18.935], [1.13, 10.453, 20.974], [9.915, 1.296, 20.502], [9.895, 9.18, 22.831], [1.153, 1.163, 24.594], [8.145, 10.295, 23.121], [1.255, 3.976, 19.439], [2.766, 1.083, 20.491], [8.114, 9.15, 19.387], [9.898, 1.205, 22.64], [4.647, 1.163, 24.594], [2.892, 3.933, 22.837], [6.599, 10.446, 18.952], [8.07, 7.813, 20.854], [4.646, 10.294, 23.122], [0.684, 10.265, 16.781], [1.143, 3.604, 24.655], [9.597, 7.762, 18.86], [10.207, 5.259, 18.804], [6.395, 6.456, 22.645], [2.895, 7.71, 24.226], [8.184, 10.442, 21.042], [2.894, 2.457, 24.222], [6.027, 6.217, 17.097], [9.896, 2.459, 24.222], [5.814, 5.732, 15.117], [0.974, 9.115, 18.792], [1.141, 8.857, 24.649], [1.145, 5.044, 23.129], [9.773, 6.453, 20.521], [4.417, 10.352, 16.424], [2.898, 1.21, 22.634], [4.614, 0.346, 20.933], [2.943, 6.719, 20.623], [4.641, 3.604, 24.65], [6.43, 6.599, 20.466], [4.616, 4.132, 19.119], [9.898, 3.929, 22.836], [8.138, 1.167, 24.592], [1.078, 5.302, 21.033], [1.151, 6.416, 24.598], [1.144, 10.296, 23.121], [8.163, 5.343, 20.993], [2.9, 6.46, 22.642], [2.894, 9.184, 22.84], [9.895, 6.455, 22.645], [8.147, 6.415, 24.6], [3.019, 2.766, 19.348], [6.58, 1.306, 20.461], [6.393, 1.206, 22.636], [4.646, 8.853, 24.648], [6.396, 7.707, 24.226], [0.319, 2.193, 18.471], [7.665, 3.001, 15.385], [9.896, 7.712, 24.224], [4.652, 5.224, 20.973], [2.708, 10.194, 18.902], [6.393, 2.458, 24.22], [8.147, 5.045, 23.127], [4.645, 6.413, 24.604], [4.428, 7.451, 17.15], [6.711, 7.811, 18.571], [5.676, 2.551, 19.294], [4.322, 0.28, 14.643], [7.747, 5.129, 14.519], [10.114, 8.755, 10.042], [2.758, 6.044, 16.847], [0.267, 5.743, 15.574], [2.793, 5.436, 19.078], [1.414, 2.117, 16.906], [1.693, 3.958, 17.227], [1.268, 7.589, 17.466], [3.893, 2.087, 14.797], [8.391, 0.407, 16.32], [4.781, 9.255, 18.406], [2.676, 5.548, 14.624], [8.059, 5.849, 16.644], [9.801, 10.29, 19.056], [8.307, 2.346, 20.186], [5.156, 7.4, 11.146], [4.573, 4.695, 17.177], [8.554, 2.282, 16.805], [4.41, 4.18, 14.045], [9.866, 9.854, 15.516]]}, "structure_after_r2SCAN": {"cell_angstrom": [10.5, 10.5, 30.0], "elements": "O Si O Si O O O O O O Si O Si O O O O Si O Si O O O Si O O Si O O O O Si Si Si O O Si O Si O O O O O O O Si Si Si O Si O Si Si O Si O O O O Si O Si Si O O O O O O Si O O Hf O O O O O O O Hf O O Hf O O Hf Hf Hf Hf O O O O O Hf O O O O O Hf O Hf Hf Hf O Hf O Hf Hf O O O Hf O Hf Hf O O O O Hf O O O O O O Hf O O Hf O O Hf O O Hf Hf O O O O Te Sm O Sm O O Te O O O O Sm O O O O O O Te Sm Te", "tags": "1000110001011011010110111001100111110001110011100010011110000100000001001121121222111222111222112121122121211221121121122122122221122211211222111111111111111111111111", "positions_angstrom": [[0.351, 5.113, 12.936], [8.499, 0.38, 6.569], [6.005, 5.307, 8.161], [9.253, 5.872, 7.104], [7.138, 1.841, 12.225], [6.795, 3.703, 10.232], [2.183, 1.842, 8.349], [8.112, 10.235, 8.012], [0.698, 2.908, 6.429], [6.112, 8.996, 9.356], [9.8, 2.844, 7.276], [1.59, 3.37, 10.234], [1.036, 2.009, 9.48], [5.594, 0.103, 7.542], [3.342, 3.599, 12.189], [8.991, 0.158, 11.477], [1.512, 9.627, 8.018], [6.358, 8.343, 10.801], [10.091, 1.973, 8.613], [9.177, 7.338, 9.925], [4.242, 3.998, 9.698], [7.318, 10.379, 5.557], [6.855, 0.91, 9.928], [2.996, 4.153, 10.746], [6.604, 9.62, 11.838], [7.854, 5.862, 6.271], [1.434, 7.113, 6.254], [9.802, 2.007, 15.878], [2.857, 8.311, 9.966], [1.994, 0.681, 5.989], [9.397, 4.352, 7.642], [1.714, 8.63, 13.28], [10.402, 9.998, 11.02], [0.865, 5.836, 14.278], [8.589, 6.386, 13.183], [2.922, 7.908, 12.5], [5.011, 2.874, 6.354], [5.503, 6.865, 6.053], [4.252, 7.87, 6.061], [7.716, 7.498, 10.623], [0.922, 7.492, 14.137], [0.842, 0.696, 10.439], [9.069, 6.907, 8.367], [4.816, 9.271, 5.345], [9.848, 6.122, 10.757], [2.858, 5.815, 10.836], [7.121, 3.435, 11.81], [2.5, 8.381, 8.41], [2.096, 2.129, 6.745], [8.59, 2.023, 6.546], [3.445, 7.29, 11.09], [5.71, 4.23, 5.773], [5.738, 3.947, 9.037], [9.439, 5.475, 12.186], [8.632, 4.035, 12.059], [7.413, 0.49, 11.399], [2.305, 9.741, 14.333], [1.685, 7.072, 7.874], [0.053, 6.23, 6.136], [9.991, 10.393, 6.263], [1.025, 9.971, 6.488], [6.164, 4.122, 12.9], [6.66, 10.376, 8.724], [6.28, 5.552, 6.56], [3.852, 8.416, 7.528], [5.303, 1.534, 5.472], [3.381, 3.003, 6.32], [5.571, 2.79, 7.898], [1.128, 8.597, 5.66], [0.664, 9.397, 12.327], [5.718, 0.02, 5.919], [2.946, 6.941, 5.569], [0.492, 2.089, 20.936], [9.48, 6.185, 17.333], [5.873, 8.682, 22.958], [4.072, 7.289, 20.396], [0.826, 7.354, 20.439], [5.87, 3.435, 22.959], [8.674, 7.918, 16.342], [7.623, 3.109, 24.77], [7.623, 8.36, 24.771], [4.121, 4.549, 23.252], [5.812, 4.873, 19.082], [0.608, 9.99, 21.078], [9.388, 0.852, 20.637], [9.371, 8.683, 22.954], [0.629, 0.667, 24.717], [7.621, 9.798, 23.244], [0.768, 3.531, 19.53], [2.245, 0.662, 20.608], [7.623, 8.693, 19.542], [9.375, 0.708, 22.763], [4.123, 0.667, 24.717], [2.369, 3.436, 22.96], [6.182, 10.047, 19.054], [7.575, 7.341, 21.014], [4.123, 9.797, 23.245], [0.119, 9.89, 16.86], [0.62, 3.107, 24.778], [9.113, 7.33, 19.01], [9.759, 4.849, 18.904], [5.872, 5.959, 22.768], [2.371, 7.213, 24.349], [7.671, 9.978, 21.178], [2.371, 1.96, 24.344], [5.632, 5.819, 17.239], [9.372, 1.962, 24.345], [5.533, 5.508, 15.23], [0.46, 8.731, 19.0], [0.617, 8.36, 24.772], [0.622, 4.547, 23.252], [9.255, 5.971, 20.649], [4.054, 10.081, 16.563], [2.374, 0.713, 22.757], [4.094, -0.129, 21.012], [2.437, 6.236, 20.755], [4.118, 3.107, 24.773], [5.921, 6.144, 20.609], [4.132, 3.7, 19.2], [9.375, 3.432, 22.958], [7.615, 0.67, 24.715], [0.572, 4.824, 21.151], [0.628, 5.919, 24.721], [0.62, 9.799, 23.244], [7.664, 4.859, 21.108], [2.376, 5.963, 22.765], [2.37, 8.687, 22.962], [9.371, 5.959, 22.768], [7.624, 5.919, 24.723], [2.518, 2.337, 19.454], [6.08, 0.865, 20.587], [5.87, 0.709, 22.759], [4.123, 8.356, 24.771], [5.873, 7.211, 24.349], [-0.173, 1.771, 18.529], [7.213, 2.721, 15.368], [9.372, 7.215, 24.347], [4.134, 4.727, 21.095], [2.151, 9.85, 18.998], [5.87, 1.962, 24.342], [7.624, 4.549, 23.25], [4.122, 5.916, 24.727], [4.052, 7.068, 17.244], [6.235, 7.364, 18.753], [5.145, 2.098, 19.439], [4.07, -0.044, 14.78], [7.558, 4.989, 14.575], [10.044, 8.721, 10.064], [2.323, 5.692, 16.923], [-0.095, 5.569, 15.588], [2.312, 4.978, 19.186], [0.897, 1.713, 16.972], [1.186, 3.544, 17.292], [0.818, 7.258, 17.643], [3.639, 1.747, 14.843], [7.89, 0.035, 16.099], [4.282, 8.906, 18.561], [2.338, 5.282, 14.664], [7.688, 5.462, 16.842], [9.27, 9.878, 19.166], [7.792, 1.908, 20.349], [5.079, 7.419, 11.181], [4.177, 4.289, 17.243], [8.041, 1.852, 16.731], [4.176, 3.901, 14.149], [9.411, 9.391, 15.54]]}, "notes_on_the_results": {"known_limit": "Where our DFT code holds a lanthanide's 4f shell in the core, it uses pslibrary's PAW files with an added f projector. That projector was set by agreement with VASP, so a repeat in VASP isn't wholly independent. "}, "run_times": ["melt and quench of 2 cells with the learned potential PET-MAD, 64 runs (166 atoms): 2,149 to 7,914 s each on 4 vCPUs (AMD EPYC, Intel Xeon).", "r²SCAN relaxation in our DFT code, 128 runs (166 atoms): 129 to 959 s each on 16 vCPUs (AMD EPYC, Intel Xeon).", "HSE06 single point in our DFT code, 4 runs (166 atoms): 522 to 1,186 s each on 16 vCPUs (AMD EPYC, Intel Xeon)."]}